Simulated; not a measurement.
{"step": "SiH2* → SiH* + H*", "face": "tetragonal WSi₂(112)", "about": "Part of a network of reactions for the thermal atomic layer deposition of WSi2 on itself. The slab was cut from the crystal at rev-vdW-DF2's lattice (a = 3.226, c = 7.858 Å), and is 8.4 Å thick, with its lowest 57% of atoms held and Si outermost. In rev-vdW-DF2 it had the lowest surface energy of 19 endings of 9 low-index faces that aren't polar, each in its smallest cell, at chemical potentials midway between those of the film's equilibria with its two neighbouring solids. In rev-vdW-DF2's tests of this slab with Cl, CO and an adatom, a finer k-mesh than the energies' moved an energy of adsorption by up to 0.005 eV (0.3%), a wider cell (where the site was the same) by 0.04 eV (2.4%), and more held layers by 0.09 eV (5.5%), where the percentages are of those energies' mean size. Its outer atoms shift off their symmetric places, in patterns that lie within 0.02 eV a cell of one another. The film is taken to be this form of the crystal, though it may grow in another, or be amorphous.", "method": "Plane-wave PAW DFT in our DFT code. rev-vdW-DF2 made the structures and vibrations, from starts that learned potentials proposed, and r²SCAN+rVV10, optB88-vdW and RPBE are single points on those structures. optB88-vdW is close kin to rev-vdW-DF2, so their agreement shows little, and RPBE has no dispersion, so it binds large fragments too weakly. A star marks what is adsorbed. Each fragment is alone in its cell on a clean face, where a film that grows is crowded and rough. Energies are electronic, with no zero-point energy unless they say so. The slab is W24Si60, with its lowest 48 atoms held, in a cell of 1.24 nm² by 25 Å, with a dipole correction. Its k-mesh is 2×2 shifted for structures and 3×3 for energies, which are extrapolated from a Gaussian smearing of 0.2 eV. Each energy had a search for lower electronic states. rev-vdW-DF2's also tested for a magnet, and the other methods have spin only where it found one. Wavenumbers are with the slab held still, so by the reduced mass the stretch of a bond to one of its atoms is too low, by up to about half where that atom is much the lighter. Reactants and products are each at their lowest found, and apart, from runs that aren't among those timed here. Atoms count as bonded within 1.22 times the sum of their covalent radii plus 0.1 Å, and hollows of different stacking aren't told apart.", "search": "The learned potential PET-MAD began 18 scans and 40 guesses with the bonds half made, and refined the lowest, which it also tried at 24 other places. Another learned potential climbed from 32 copies of the lowest tops. DFT tried 3 of the lowest paths, and a lower one may exist. Moves between sites and conformers are taken to be faster than the step. One calculator jumped between all these structures, which is the likely cause of any warning on its trajectory's energy.", "known_errors": ["Against 15 barriers of small molecules on Ru, Rh, Ir and NiAl, derived from measurements (three are those of functionals that match molecular beams, one of them RPBE), the mean absolute error was 0.41 eV (46% of the mean size) in rev-vdW-DF2, 0.50 (55%) in r²SCAN+rVV10, 0.35 (39%) in optB88-vdW and 0.16 (18%) in RPBE. On average rev-vdW-DF2 put the 7 from the gas 0.56 eV (77%) too low, the 5 splittings on the surface 0.29 eV (31%) too low and the 3 recombinations 0.28 eV (22%) too high. In rev-vdW-DF2, 29 differences between them of over 0.2 eV (0.87 on average) were 58% off, and 86% had the right sign. So rev-vdW-DF2 missed our pass mark (0.2 eV and 25%, with differences under 50% off and 85% right in sign). RPBE met it. Trends between faces are barely tested. No measured case had a halogen, a precursor or a large ligand, or was on Mo or a silicide.", "A random 162 steps were searched again on PET-MAD alone, about three times as hard and from another seed. In rev-vdW-DF2 its top was over 0.1 eV lower (about 14% of a typical barrier) in 24, and that much higher in 11. Only 10 of the lower ones were converged saddles that lead to the products, and those were at most 0.5 eV lower.", "As a test of the program alone, VASP made r²SCAN+rVV10 single points on the same structures for 1099 steps of smaller fragments without spin. Its barriers differed from our DFT code's by a mean 0.004 eV (0.6% of their mean size), and by at most 0.03."], "outcome": "The top is a saddle that was converged on DFT's forces, with a negative curvature along its mode. DFT relaxations from its two sides gave the structures before and after it. Those could stop at 0.05 eV/Å, so either may be a shelf and no true minimum.", "top_above_the_reactants_eV": {"rev-vdW-DF2": 0.56, "r²SCAN+rVV10": 0.63, "optB88-vdW": 0.6, "RPBE": 0.63, "range": "0.07 eV, 12% of their mean size (0.07 eV without RPBE)"}, "reaction_energy_eV": {"rev-vdW-DF2": -0.21, "r²SCAN+rVV10": -0.27, "optB88-vdW": -0.2, "RPBE": -0.22, "range": "0.07 eV, 31% of their mean size (0.07 eV without RPBE)", "signs": "agree"}, "rates": {"about": "By transition-state theory, at kT/h over the highest in free energy of the top and the two sides, with no tunnelling, diffusion or count of equivalent paths. Where two fragments meet, a constant is per site, and is to be multiplied by both coverages. The adsorbate's atoms vibrate harmonically on a rigid slab, with imaginary modes and those under 50 cm⁻¹ raised to that, which understates the entropy of what is loosely bound.", "°C": [200, 300, 400], "forward": {"rev-vdW-DF2_zero_point_change_to_the_top_eV": -0.06, "rev-vdW-DF2_prefactor_over_the_top_at_300_°C_per_s": "2.8e+12", "log10_rate_constant_per_s": {"rev-vdW-DF2": [7.1, 8.1, 8.8], "r²SCAN+rVV10": [6.3, 7.4, 8.2], "optB88-vdW": [6.6, 7.7, 8.4], "RPBE": [6.4, 7.5, 8.2], "range": [0.8, 0.7, 0.6], "range_without_RPBE": [0.8, 0.7, 0.6]}}, "backward": {"rev-vdW-DF2_zero_point_change_to_the_top_eV": -0.04, "rev-vdW-DF2_prefactor_over_the_top_at_300_°C_per_s": "7.4e+12", "log10_rate_constant_per_s": {"rev-vdW-DF2": [5.1, 6.5, 7.5], "r²SCAN+rVV10": [3.7, 5.3, 6.5], "optB88-vdW": [4.8, 6.2, 7.2], "RPBE": [4.3, 5.8, 6.9], "range": [1.4, 1.2, 1.0], "range_without_RPBE": [1.4, 1.2, 1.0]}}}, "in_rev-vdW-DF2": {"apart": {"SiH2*": "Si to 1 Si and 1 W", "H*": "H to 1 Si", "SiH*": "Si to 2 Si and 1 W"}, "along_the_path": {"before": {"eV_against_the_top_on_the_structures_mesh": -0.05, "parting_Si1–H2_Å": 1.71, "bonded": "Si to 2 Si and 1 W; H to 1 W"}, "top": {"eV_against_the_top_on_the_structures_mesh": 0.0, "parting_Si1–H2_Å": 2.01, "bonded": "Si to 2 Si and 1 W; H to 1 W"}, "after": {"eV_against_the_top_on_the_structures_mesh": -0.11, "parting_Si1–H2_Å": 2.59, "bonded": "Si to 2 Si and 1 W; H to 1 Si and 1 W"}}, "at_the_top": {"bonds_to_the_slab_Å": {"Si1–Si(s)": [2.26, 2.29], "Si1–W(s)": [2.58], "H2–W(s)": [1.78]}, "own_bonds_Å": {"Si1–H3": 1.5}, "bader_charge_e": -0.18, "bader_charges_e": {"Si1": 0.74, "H2": -0.32, "H3": -0.6}, "work_function_eV": {"clean": 4.63, "with_it": 4.51}, "d_band_centre_of_the_bonded_atoms_when_clean_eV": -0.31, "largest_move_of_a_slab_atom_Å": 0.56, "wavenumbers_cm-1": "383i 207 315 342 497 523 624 1682 2112", "structure_Å": "Si1 0.00 0.00 1.07; H2 0.33 -1.90 0.51; H3 -0.64 -0.32 2.39; W(s) -0.11 -1.35 -1.13; Si(s) -1.12 1.24 -0.45; Si(s) 2.12 0.17 0.21"}}, "run_times": ["a search for a fragment's poses with the learned potential PET-MAD (87 atoms): 137 s on 16 vCPUs (AMD EPYC).", "a search for a step's saddles with the learned potential PET-MAD (87 atoms): 850 s on 16 vCPUs (AMD EPYC).", "rev-vdW-DF2 search for a saddle and its ends in our DFT code, with the learned potential PET-MAD choosing the steps (87 atoms): 576 s on 16 vCPUs (AMD EPYC).", "rev-vdW-DF2 relaxation of a slab in our DFT code (84 atoms): 26 s on 16 vCPUs (AMD EPYC).", "rev-vdW-DF2 single point on a slab in our DFT code, with a search for lower electronic states, 3 runs (84 to 87 atoms): 16 to 248 s each on 16 vCPUs (AMD EPYC).", "r²SCAN+rVV10 single point on a slab in our DFT code, with a search for lower electronic states, 2 runs (84 to 87 atoms): 82 to 114 s each on 16 vCPUs (AMD EPYC).", "optB88-vdW single point on a slab in our DFT code, with a search for lower electronic states, 2 runs (84 to 87 atoms): 29 to 51 s each on 16 vCPUs (AMD EPYC).", "RPBE single point on a slab in our DFT code, with a search for lower electronic states, 2 runs (84 to 87 atoms): 19 to 25 s each on 16 vCPUs (AMD EPYC).", "searches for saddles and their ends with a learned potential, and not DFT (87 atoms): 19 s on one shared H100.", "rev-vdW-DF2 force constants of an adsorbate by finite differences in our DFT code (87 atoms): 187 s on 16 vCPUs (AMD EPYC)."]}